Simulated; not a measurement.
{"formula": "ScInTe3", "space_group": "Cmc2_1", "property": "point defect", "of": {"defect": "Zr on Sc's site"}, "method": {"name": "HSE06 supercell at one k-point, with the atoms held where r²SCAN+rVV10 left them after a search in PBEsol, and corrected for its size", "program": "VASP 6.6.1, with our DFT code for the band gap and the permittivities, and pydefect 0.10.1 for the correction", "known_error": "Twenty donors' levels were 0.13 eV from measured ones on average, but the eight deeper than 0.1 eV were 0.3 off and the worst 1.2."}, "notes": ["Charges from +1 to −1 were calculated, in a supercell of 50 atoms whose images lie 11.1 Å apart. There, at one mean-value k-point, away from Γ, VASP relaxed ten defect structures with PBEsol, and then, with r²SCAN+rVV10, the best at each charge that the defect held. A relaxation stops, often at its first step in the second functional, once it is predicted to gain under 4 meV more in the first or 8 meV in the second, and that gain is counted. One that runs out of steps may have up to 50 meV left. The size correction (after Kumagai and Oba) uses a static permittivity of 9.3 to 18.2 by axis.", "Only the nearest neighbours are listed, so longer bonds may be left out.", "The remaining notes are on the crystal's structure and ground state.", "Without spin–orbit coupling, a narrow gap in r²SCAN+rVV10 of a compound of Sb, Te, Hg or Tl can be too wide as well as too narrow.", "With spin–orbit coupling a gap in r²SCAN+rVV10 is usually too narrow, so it needn't be nearer the real one than the gap without."], "caution": "Some of these results are doubtful; see the notes after them.", "structure": {"cell": {"a": 4.281, "b": 21.829, "c": 7.065}, "sites": [["Sc", "4a", 0, 0.1675, 0], ["In", "4a", 0, 0.3809, 0.0804], ["Te", "4a", 0, 0.0582, 0.7542], ["Te", "4a", 0, 0.2683, 0.2816], ["Te", "4a", 0, 0.3964, 0.695]], "relaxed_in": "r²SCAN+rVV10", "starting_structure": "a calculated one from the Alexandria database"}, "values": {"host_band_gap_eV": 1.16, "stable_charges": [1, 0], "transition_levels": [{"charges": "+1/0", "above_valence_band_eV": 0.7, "below_conduction_band_eV": 0.46}]}, "ground_state": {"method": "r²SCAN+rVV10", "program": "our DFT code", "energy_above_hull_meV_per_atom": 18, "magnetic_order": "none"}, "notes_on_the_results": {"notes": ["VASP then ran HSE06 on three of the defect's structures and on the perfect cell, with the atoms held. Those are the states that were stable in r²SCAN or might become so, with any other spin that lay lowest in PBEsol but that neither of the two could hold, and the hybrid hasn't tested any other charge. The valence-band top is the perfect cell's highest level, moved by r²SCAN's step from its k-point to the true top, and the gap of 1.2 eV is HSE06's by our DFT code. These values leave out spin–orbit coupling, which narrows the ground state's gap by 0.27 eV.", "As the Fermi level rises through the gap, the defect's charge goes from +1 to 0. (+1/0) lies 0.70 eV above the valence-band top and 0.46 eV below the conduction-band bottom. No negative state was found to be stable in the gap (though the crossing (0/−1) lies only 0.13 eV inside the conduction band).", "Counting from the valence-band top, the study from r²SCAN+rVV10's energies, in the same gap, has (+1/0) at 0.89 eV.", "At a charge of +1, it has 6 Te at 2.89 to 2.98 Å, where Sc had 6 Te at 2.90 to 2.99 Å. At a charge of 0, with one unpaired electron and 65% of the atoms' spin on one Zr, it has 6 Te at 2.89 to 3.00 Å, where Sc had 6 Te at 2.90 to 2.99 Å.", "Where Zr has a partly filled d or f shell, its levels are less sure, since its structures and spins come from semilocal functionals, and a hybrid too can misplace such a shell. At a charge of −1 the extra electrons spread widely from each of the search's usual starting structures that settled in PBEsol, whose conduction band lies too low. So four distorted starting structures were relaxed again at a k-point where that band lies 0.18 eV higher. None gave a settled structure with those electrons localised in the gap. A DX centre isn't ruled out."]}, "run_times": {"this_property": ["Our DFT code, r²SCAN single point, 2 runs (10 atoms): 9 s (36 k-points) and 17 s (120 k-points) on 4 vCPUs (AMD EPYC 9R45).", "Our DFT code, r²SCAN single point with band energies (10 atoms, 60 k-points, bands at 103 k-points): 14 s on 16 vCPUs (AMD EPYC).", "Our DFT code, r²SCAN single point with band energies, 2 runs (10 atoms): 17 s (60 k-points, bands at 16 k-points) and 19 s (80 k-points, bands at 4 k-points) on 4 vCPUs.", "Our DFT code, HSE06 single point (10 atoms, 80 k-points): 1.8 min on 32 vCPUs (AMD EPYC).", "Our DFT code, r²SCAN DFPT Γ-point phonons, permittivity and Born charges with their ground state (10 atoms, 60 k-points, 240-point k-mesh for the density and further k-points of its own for the field's response): 16 min on 4 vCPUs (Intel Xeon Platinum 8488C).", "pydefect, finite-size charge corrections, 12 runs: 2 to 3 s each on 4 vCPUs, summing to 25 s.", "Its runs, timed or not, include those on the perfect crystal, and the semilocal search for the defect's structures."]}}